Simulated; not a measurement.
{"formula": "Sc2TaB6", "space_group": "P6/mmm", "property": "Bader charges", "method": {"name": "r²SCAN, with Bader's analysis of the density", "program": "our DFT code", "known_error": "In our tests on over 100 crystals, our DFT code's and VASP's mean charges of an element differed by 0.01 e in the median, and by about 0.3 e at most, in perchlorates, where our DFT code's match a calculation with all the electrons."}, "notes": ["A Bader charge is not an oxidation state: in a salt it's usually smaller, and in an alloy it also counts how the atoms share the space.", "Our own script averages the atoms' charges, and gives any maximum of the density on a bond between two like atoms of a non-metal or metalloid to those atoms.", "Electrons between the atoms, as in an electride, count as an atom's unless the density has a maximum there.", "The values leave out spin–orbit coupling."], "values": {"mean_charges_e": {"Sc": 1.57, "Ta": 1.5, "B": -0.77}, "mean_basin_volumes_Å3": {"Sc": 8.9, "Ta": 12.5, "B": 9.3}}, "structure": {"cell": {"a": 5.385, "c": 3.422}, "sites": [["Sc", "2c", "1/3", "2/3", 0], ["Ta", "1a", 0, 0, 0], ["B", "6k", 0.3306, 0, 0.5]], "relaxed_in": "r²SCAN", "starting_structure": "a calculated one from the Alexandria database"}, "ground_state": {"method": "r²SCAN", "program": "our DFT code", "energy_above_hull_meV_per_atom": 0, "magnetic_order": "none"}, "run_times": {"this_property": ["Our DFT code, r²SCAN single point with Bader charges (9 atoms, 1,215 k-points): 19 s on 4 vCPUs (AMD EPYC)."]}}